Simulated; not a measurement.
{"formula": "Nb5Si3", "space_group": "I4/mcm", "property": "shifts of the vibrations at Γ with pressure", "method": {"name": "harmonic modes at Γ, from force constants by perturbation theory in r²SCAN, in cells with 2% less and more volume, with the shape and atoms relaxed", "program": "The DFT code, with our own scripts for the modes and their slopes", "known_error": "In our only test on a metal, Sb, the slope was nearly twice the measured one, while in 14 insulators without moments, half of 62 measured slopes, all under 10 cm⁻¹ per GPa, were met within 0.4."}, "notes": ["A Grüneisen parameter is −d ln ν/d ln V, and a slope is that times the frequency over the bulk modulus, both at zero pressure and 0 K.", "In our tests, two codes' Grüneisen parameters differed by up to 0.15 for lines above 170 cm⁻¹, and mostly by up to 0.4 for those from 90 to 150, and none under 90 was compared. For a line near 90 cm⁻¹ that pressure softens fast, they were −5.9 and −4.4.", "In our tests on 20 non-magnetic metals in r²SCAN, 1.5 times the k-points along each axis changed the highest line's Grüneisen parameter by 3% or less in 18, and by 10 and 14% in the other two.", "The k-points can move a metal's low modes far: in our tests a denser mesh raised one by half in one metal, and made a large imaginary one real in another.", "The remaining notes are on the crystal's structure and ground state.", "A real form can lie above another if it is made at high pressure or temperature. DFT can also misrank two forms, as r²SCAN puts rutile above anatase, and hcp Co above bcc."], "caution": "Some of these results are doubtful; see the notes after them.", "structure": {"cell": {"a": 10.05, "c": 5.063}, "sites": [["Nb", "4b", 0, 0.5, 0.25], ["Nb", "16k", 0.0761, 0.219, 0], ["Si", "4a", 0, 0, 0.25], ["Si", "8h", 0.1645, 0.6645, 0]], "relaxed_in": "r²SCAN", "starting_structure": "a measured one from the Crystallography Open Database"}, "values": {"highest_mode_slope_cm-1_per_GPa": 4.4, "highest_mode_gruneisen_parameter": 2.11, "least_gruneisen_parameter_of_modes_from_50_cm-1": 1.1, "modes": [{"frequency_cm-1": 117, "symmetry": "Eg", "allowed_in": "Raman", "gruneisen_parameter": 1.1, "slope_cm-1_per_GPa": 0.6, "kinetic_energy_and_motion": "Nb 84%, Si 16%"}, {"frequency_cm-1": 135, "symmetry": "B1g", "allowed_in": "Raman", "gruneisen_parameter": 1.2, "slope_cm-1_per_GPa": 0.8, "kinetic_energy_and_motion": "Nb 85%, Si 15%"}, {"frequency_cm-1": 151, "symmetry": "A2u", "allowed_in": "infrared", "gruneisen_parameter": 2.0, "slope_cm-1_per_GPa": 1.5, "kinetic_energy_and_motion": "Nb 89%"}, {"frequency_cm-1": 154, "symmetry": "Eu", "allowed_in": "infrared", "gruneisen_parameter": 1.2, "slope_cm-1_per_GPa": 0.9, "kinetic_energy_and_motion": "Nb 86%"}, {"frequency_cm-1": 157, "symmetry": "Eg", "allowed_in": "Raman", "gruneisen_parameter": 2.0, "slope_cm-1_per_GPa": 1.5, "kinetic_energy_and_motion": "Nb 88%"}, {"frequency_cm-1": 168, "symmetry": "B1u", "allowed_in": "neither Raman nor infrared", "gruneisen_parameter": 1.9, "slope_cm-1_per_GPa": 1.6, "kinetic_energy_and_motion": "Nb 80%, Si 20%"}, {"frequency_cm-1": 173, "symmetry": "A2g", "allowed_in": "neither Raman nor infrared", "gruneisen_parameter": 1.38, "slope_cm-1_per_GPa": 1.2, "kinetic_energy_and_motion": "Nb 98%"}, {"frequency_cm-1": 175, "symmetry": "B2u", "allowed_in": "neither Raman nor infrared", "gruneisen_parameter": 1.58, "slope_cm-1_per_GPa": 1.4, "kinetic_energy_and_motion": "Nb 100%"}, {"frequency_cm-1": 179, "symmetry": "Eu", "allowed_in": "infrared", "gruneisen_parameter": 1.59, "slope_cm-1_per_GPa": 1.4, "kinetic_energy_and_motion": "Nb 93%"}, {"frequency_cm-1": 186, "symmetry": "A2g", "allowed_in": "neither Raman nor infrared", "gruneisen_parameter": 1.5, "slope_cm-1_per_GPa": 1.4, "kinetic_energy_and_motion": "Nb 93%"}, {"frequency_cm-1": 187, "symmetry": "B2g", "allowed_in": "Raman", "gruneisen_parameter": 1.63, "slope_cm-1_per_GPa": 1.5, "kinetic_energy_and_motion": "Nb 96%"}, {"frequency_cm-1": 187, "symmetry": "A1g", "allowed_in": "Raman", "gruneisen_parameter": 1.38, "slope_cm-1_per_GPa": 1.3, "kinetic_energy_and_motion": "Nb 92%"}, {"frequency_cm-1": 193, "symmetry": "Eg", "allowed_in": "Raman", "gruneisen_parameter": 1.7, "slope_cm-1_per_GPa": 1.6, "kinetic_energy_and_motion": "Nb 90%"}, {"frequency_cm-1": 194, "symmetry": "B1g", "allowed_in": "Raman", "gruneisen_parameter": 1.38, "slope_cm-1_per_GPa": 1.3, "kinetic_energy_and_motion": "Nb 97%"}, {"frequency_cm-1": 194, "symmetry": "B2g", "allowed_in": "Raman", "gruneisen_parameter": 1.86, "slope_cm-1_per_GPa": 1.8, "kinetic_energy_and_motion": "Nb 98%"}, {"frequency_cm-1": 199, "symmetry": "A1u", "allowed_in": "neither Raman nor infrared", "gruneisen_parameter": 2.57, "slope_cm-1_per_GPa": 2.6, "kinetic_energy_and_motion": "Nb 100%"}, {"frequency_cm-1": 207, "symmetry": "Eu", "allowed_in": "infrared", "gruneisen_parameter": 1.89, "slope_cm-1_per_GPa": 2.0, "kinetic_energy_and_motion": "Nb 100%"}, {"frequency_cm-1": 213, "symmetry": "A1g", "allowed_in": "Raman", "gruneisen_parameter": 1.88, "slope_cm-1_per_GPa": 2.0, "kinetic_energy_and_motion": "Nb 97%"}, {"frequency_cm-1": 218, "symmetry": "Eu", "allowed_in": "infrared", "gruneisen_parameter": 1.64, "slope_cm-1_per_GPa": 1.8, "kinetic_energy_and_motion": "Nb 100%"}, {"frequency_cm-1": 238, "symmetry": "A2u", "allowed_in": "infrared", "gruneisen_parameter": 1.98, "slope_cm-1_per_GPa": 2.4, "kinetic_energy_and_motion": "Si 80%, Nb 20%; stretches Nb–Si"}, {"frequency_cm-1": 241, "symmetry": "B1u", "allowed_in": "neither Raman nor infrared", "gruneisen_parameter": 2.25, "slope_cm-1_per_GPa": 2.7, "kinetic_energy_and_motion": "Si 80%, Nb 20%; stretches Nb–Si"}, {"frequency_cm-1": 252, "symmetry": "Eg", "allowed_in": "Raman", "gruneisen_parameter": 2.03, "slope_cm-1_per_GPa": 2.6, "kinetic_energy_and_motion": "Si 69%, Nb 31%; stretches Nb–Si"}, {"frequency_cm-1": 296, "symmetry": "B2g", "allowed_in": "Raman", "gruneisen_parameter": 1.23, "slope_cm-1_per_GPa": 1.8, "kinetic_energy_and_motion": "Nb 79%, Si 21%"}, {"frequency_cm-1": 301, "symmetry": "A2u", "allowed_in": "infrared", "gruneisen_parameter": 1.23, "slope_cm-1_per_GPa": 1.9, "kinetic_energy_and_motion": "Si 94%"}, {"frequency_cm-1": 333, "symmetry": "A2g", "allowed_in": "neither Raman nor infrared", "gruneisen_parameter": 1.4, "slope_cm-1_per_GPa": 2.3, "kinetic_energy_and_motion": "Si 98%; stretches Nb–Si"}, {"frequency_cm-1": 349, "symmetry": "Eu", "allowed_in": "infrared", "gruneisen_parameter": 1.47, "slope_cm-1_per_GPa": 2.6, "kinetic_energy_and_motion": "Si 89%; stretches Nb–Si"}, {"frequency_cm-1": 356, "symmetry": "B1g", "allowed_in": "Raman", "gruneisen_parameter": 1.56, "slope_cm-1_per_GPa": 2.8, "kinetic_energy_and_motion": "Si 82%, Nb 18%; stretches Nb–Si"}, {"frequency_cm-1": 380, "symmetry": "Eg", "allowed_in": "Raman", "gruneisen_parameter": 1.28, "slope_cm-1_per_GPa": 2.4, "kinetic_energy_and_motion": "Si 94%; stretches Nb–Si"}, {"frequency_cm-1": 386, "symmetry": "A1g", "allowed_in": "Raman", "gruneisen_parameter": 1.57, "slope_cm-1_per_GPa": 3.0, "kinetic_energy_and_motion": "Si 89%; stretches Nb–Si"}, {"frequency_cm-1": 387, "symmetry": "Eu", "allowed_in": "infrared", "gruneisen_parameter": 1.54, "slope_cm-1_per_GPa": 3.0, "kinetic_energy_and_motion": "Si 88%; stretches Nb–Si"}, {"frequency_cm-1": 395, "symmetry": "B2g", "allowed_in": "Raman", "gruneisen_parameter": 1.6, "slope_cm-1_per_GPa": 3.2, "kinetic_energy_and_motion": "Si 73%, Nb 27%; stretches Nb–Si"}, {"frequency_cm-1": 399, "symmetry": "Eu", "allowed_in": "infrared", "gruneisen_parameter": 1.46, "slope_cm-1_per_GPa": 2.9, "kinetic_energy_and_motion": "Si 86%; stretches Nb–Si"}, {"frequency_cm-1": 413, "symmetry": "A2g", "allowed_in": "neither Raman nor infrared", "gruneisen_parameter": 2.11, "slope_cm-1_per_GPa": 4.4, "kinetic_energy_and_motion": "Si 93%; stretches Si–Si and Nb–Si"}], "bulk_modulus_GPa": 199, "percent_change_of_axes_for_1_percent_of_volume": {"a": 0.3, "c": 0.4}}, "ground_state": {"method": "r²SCAN", "program": "dft", "energy_above_hull_meV_per_atom": 44, "magnetic_order": "none"}, "notes_on_the_results": {"notes": ["If it's really a metal, free electrons largely hide the infrared lines.", "A separate calculation of its harmonic spectrum, by frozen waves, found no imaginary mode at its own wavevectors.", "The remaining notes are on the crystal's structure and ground state.", "The crystal lies 44 meV per atom above another structure of this formula, a measured one (COD 1528784) in space group I4/mcm too but with its atoms arranged differently."]}, "run_times": {"this_property": ["r²SCAN relaxation in a fixed cell, 5 runs (16 atoms, 360 k-points): from 10 s (1 step) to 23 s (3 steps) on 16 vCPUs (AMD EPYC), summing to 85 s.", "r²SCAN DFPT Γ-point phonons with their ground state, 3 runs (16 atoms, 360 k-points): 17 to 19 min each on 16 vCPUs (AMD EPYC), summing to 54 min.", "Together these used 15 vCPU-hours."]}}